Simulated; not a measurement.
{"material": "amorphous SiO₂/largely crystalline HfO₂ with an oxide layer of 75% Mo and 25% V", "family": "dipole layers between amorphous silica and largely crystalline hafnia", "design": {"dopant": "V", "codopant": "Mo", "share": 75}, "added_cations_1e14_per_cm2": {"Mo": 5.44, "V": 1.81}, "method": "Learned potentials made this structure. NEP89 quenched the two films, and PET-MAD relaxed them, and then, with every mass set to 25 u, melted the middle of the stack at 5000 K, held it at 3200 K for 4.5 ps, cooled it to 1400 K in 9 ps and then to 100 K, and relaxed it. r²SCAN at 500 eV (PAW, Γ point, dipole correction) then relaxed it for up to 12 steps, towards 0.12 eV/Å. Atoms tagged 0 stayed where the potentials put them, and those tagged 2 moved as one body. The undoped stacks' and crystalline oxides' values were calculated beforehand in the DFT code, with the same PAW files. A threshold shift is the vacuum step of a blank, which is the same stack with a layer of HfO₂, less this stack's.", "check_against_measurements": "This method missed its check: for six elements, differences between mean shifts were 0.32 V off, where 0.25 was allowed and predicting no change gives 0.44. That supports a large change's direction, and not its size. The other quantities are unchecked. No measured shift was compared for Mo. No measured shift was compared for V.", "limits": "There is no silicon channel, gate metal or fixed charge, and the layer was put at the interface by hand. The potentials have no explicit long-range electrostatics. PET-MAD's energies favour large dipoles more than r²SCAN's do, so it probably exaggerates differences between layers. The slab's free faces can set its gap. The melt's height is fixed by an assumed volume for each oxide, which the added thickness mostly repeats.", "note": "This is one small glass. Its step scatters from glass to glass by 0.6 to 1.2 V, depending on the layer, so only the mean of many is a prediction. A state's shares are as the DFT code divides it among the atoms, and another division would give other shares.", "zero_of_the_shifts": "The blank only adds HfO₂ to HfO₂, which should shift nothing, yet its vacuum step lies 0.26 ± 0.05 V from that of the stack with no layer, for an unknown cause. So the zero of these shifts is unsure by about that much, and those from the blank were mostly more negative than the measured ones. This layer's mean shift is negative from the blank and positive from the stack with no layer, so the calculation doesn't show which way it moves a threshold.", "threshold_shift_of_all_cells_V": {"mean": -0.216, "standard_error": 0.086, "cells": 121, "mean_from_the_stack_with_no_layer": 0.033}, "r2SCAN": {"vacuum_step_hafnia_less_silica_eV": -1.439, "slab_gap_eV": 1.696, "highest_filled_state_shares": {"Si": 0.0, "O": 0.95, "Hf": 0.05, "Mo": 0.0, "V": 0.0}, "lowest_empty_state_shares": {"Si": 0.0, "O": 0.35, "Hf": 0.03, "Mo": 0.5, "V": 0.12}, "threshold_shift_V": -0.493, "largest_force_left_eV_per_angstrom": 0.119, "dopants": {"Mo": {"effective_coordination_number": 4.19, "oxygen_bond_angstrom": 1.812, "share_of_its_oxygens_on_Si": 0.22, "share_of_its_oxygens_on_Hf": 0.37}, "V": {"effective_coordination_number": 3.94, "oxygen_bond_angstrom": 1.729, "share_of_its_oxygens_on_Si": 0.12, "share_of_its_oxygens_on_Hf": 0.62}}, "Si_O_Si_bridges": 44, "oxygens_on_one_Si": 8, "O_O_bonds": 0}, "structure_from_the_learned_potentials": {"cell_angstrom": [10.5, 10.5, 31.0], "elements": "Si O O O O Si Si O O O Si O Si O O Si Si O Si Si O O O O O O O Si O O Si O O O O O O O Si O Si Si O O Si O Si O O O O Si O O O O Si O O O Si O O Si O O Si O O Si Si Si O Hf Hf O O O O O O O O Hf O Hf O O O O O Hf O Hf O Hf O O O O O Hf Hf O O Hf Hf O O O O O Hf Hf O O O O Hf Hf O O O O Hf Hf O O O O Hf Hf O O Hf Hf O Hf Hf O O O Hf O Mo O O O Mo O O Mo Mo O O O O Mo O V O O O O O O O O O Mo O O O O V", "tags": "0000010110110111001010101011001011000011011001010110110111100001101001002212221211111122212121211221211122121112221111221221121112222221122122111111111111111111111111111111111", "positions_angstrom": [[2.89, 8.423, 6.0], [7.888, 6.806, 6.348], [8.286, 2.009, 7.327], [9.665, 8.575, 5.852], [4.387, 8.602, 5.425], [2.098, 9.204, 14.319], [6.776, 9.222, 8.882], [4.177, 3.414, 9.99], [8.534, 2.983, 13.041], [8.072, 8.752, 8.018], [9.623, 8.283, 14.849], [0.289, 5.694, 10.314], [1.938, 3.24, 7.067], [7.229, 0.007, 9.727], [3.718, 2.355, 15.675], [9.191, 5.762, 10.106], [1.843, 8.073, 8.541], [3.144, 2.26, 6.588], [8.066, 7.158, 12.467], [1.388, 6.0, 6.542], [6.103, 2.013, 10.793], [4.971, 0.527, 5.835], [10.409, 4.864, 12.748], [1.742, 9.541, 5.643], [8.496, 4.513, 10.88], [8.966, 5.626, 8.537], [8.638, 7.071, 10.927], [8.85, 4.463, 12.476], [0.643, 9.047, 8.0], [0.4, 2.81, 6.763], [0.424, 1.347, 10.325], [2.182, 4.626, 6.304], [4.152, 7.609, 11.507], [10.048, 0.903, 13.914], [7.006, 9.18, 5.59], [5.868, 2.868, 6.279], [1.496, 6.551, 8.073], [10.315, 5.756, 6.244], [2.562, 7.865, 11.625], [6.172, 8.113, 9.89], [8.16, 8.385, 6.423], [6.552, 0.509, 11.112], [10.224, 2.521, 11.246], [10.125, 0.452, 6.372], [8.85, 5.644, 6.913], [2.034, 1.617, 10.34], [0.329, 9.528, 6.462], [2.034, 8.248, 10.127], [4.987, 1.571, 8.339], [2.302, 9.022, 12.717], [7.698, 0.464, 12.271], [9.874, 1.693, 7.344], [10.31, 0.166, 11.286], [5.384, 9.98, 11.548], [2.157, 7.042, 5.565], [6.592, 7.801, 12.459], [5.55, 8.354, 11.37], [2.089, 4.078, 11.301], [9.051, 8.089, 13.348], [5.635, 9.435, 7.755], [4.702, 1.822, 6.746], [6.578, 3.609, 8.641], [3.113, 8.473, 7.617], [1.052, 5.252, 11.671], [0.73, 8.424, 14.747], [1.97, 3.516, 8.652], [2.59, 3.152, 10.094], [10.328, 1.296, 8.829], [8.047, 4.34, 6.449], [5.495, 2.675, 9.441], [7.188, 3.207, 7.171], [5.518, 9.542, 6.141], [3.495, 2.076, 23.748], [10.494, 0.606, 25.141], [1.681, 7.444, 20.031], [6.99, 2.076, 23.752], [5.239, 4.564, 25.517], [5.245, 7.005, 25.568], [5.912, 0.212, 17.293], [5.246, 9.813, 25.514], [2.817, 6.064, 15.526], [1.22, 1.717, 17.166], [8.755, 8.643, 21.99], [4.721, 9.098, 16.608], [9.03, 7.057, 15.771], [10.374, 4.309, 21.447], [10.491, 4.604, 23.56], [10.489, 7.327, 23.755], [10.5, 9.855, 23.556], [7.593, 3.396, 19.467], [1.747, 9.81, 25.511], [5.373, 7.418, 19.451], [3.492, 4.605, 23.562], [3.54, 9.583, 21.358], [10.492, 2.079, 23.754], [6.968, 4.285, 21.322], [1.602, 3.325, 21.958], [3.493, 7.325, 23.758], [8.74, 4.564, 25.516], [8.715, 3.178, 21.856], [6.997, 7.323, 23.749], [3.367, 2.529, 21.236], [8.988, 7.279, 20.485], [3.633, 7.348, 20.477], [1.747, 1.752, 25.564], [3.495, 0.606, 25.139], [4.956, 0.831, 18.939], [8.738, 7.008, 25.575], [4.489, 0.851, 21.015], [7.18, 8.193, 20.133], [8.942, 0.518, 21.193], [3.499, 9.85, 23.557], [6.993, 5.857, 25.144], [8.741, 3.194, 24.043], [5.356, 8.84, 21.954], [1.737, 8.573, 21.919], [1.783, 6.727, 18.131], [8.426, 0.826, 17.64], [6.992, 0.608, 25.143], [8.742, 8.444, 24.04], [2.258, 9.514, 19.599], [1.74, 4.56, 25.516], [8.746, 9.816, 25.508], [8.526, 5.609, 21.436], [8.699, 1.586, 19.464], [1.742, 8.441, 24.04], [4.27, 7.338, 17.623], [3.386, 0.046, 17.485], [6.309, 9.347, 15.381], [5.24, 1.757, 25.57], [5.242, 3.196, 24.042], [5.246, 8.442, 24.041], [1.736, 7.002, 25.57], [6.993, 9.853, 23.559], [10.488, 5.856, 25.146], [7.129, 9.808, 21.392], [2.031, 0.697, 21.643], [1.743, 3.194, 24.04], [3.49, 5.855, 25.148], [0.408, 6.101, 20.744], [8.74, 1.756, 25.57], [6.994, 4.601, 23.561], [0.321, 10.165, 21.384], [5.195, 3.36, 21.906], [1.558, 0.064, 18.205], [3.396, 8.778, 15.189], [1.884, 6.525, 12.196], [1.994, 4.184, 17.34], [2.091, 1.937, 15.466], [0.798, 9.422, 17.255], [9.027, 6.759, 18.515], [3.029, 5.821, 17.156], [6.098, 3.931, 18.204], [7.967, 5.666, 13.127], [8.989, 9.598, 15.573], [6.081, 5.52, 19.917], [5.005, 2.908, 19.298], [7.514, 0.099, 16.117], [6.733, 7.844, 17.551], [8.0, 6.77, 17.192], [2.692, 1.85, 19.288], [0.195, 0.667, 19.389], [1.384, 3.135, 14.518], [0.084, 3.328, 19.539], [6.863, 0.716, 19.866], [7.426, 1.345, 15.016], [6.412, 2.781, 17.036], [1.98, 0.319, 14.574], [4.598, 4.822, 17.49], [9.308, 1.344, 12.491], [10.464, 8.592, 20.048], [7.271, 5.233, 17.261], [2.623, 4.244, 19.855], [4.838, 9.389, 19.408], [1.724, 3.306, 18.836]]}, "structure_after_r2SCAN": {"cell_angstrom": [10.5, 10.5, 31.0], "elements": "Si O O O O Si Si O O O Si O Si O O Si Si O Si Si O O O O O O O Si O O Si O O O O O O O Si O Si Si O O Si O Si O O O O Si O O O O Si O O O Si O O Si O O Si O O Si Si Si O Hf Hf O O O O O O O O Hf O Hf O O O O O Hf O Hf O Hf O O O O O Hf Hf O O Hf Hf O O O O O Hf Hf O O O O Hf Hf O O O O Hf Hf O O O O Hf Hf O O Hf Hf O Hf Hf O O O Hf O Mo O O O Mo O O Mo Mo O O O O Mo O V O O O O O O O O O Mo O O O O V", "tags": "0000010110110111001010101011001011000011011001010110110111100001101001002212221211111122212121211221211122121112221111221221121112222221122122111111111111111111111111111111111", "positions_angstrom": [[2.89, 8.423, 6.0], [7.888, 6.806, 6.348], [8.286, 2.009, 7.327], [9.665, 8.575, 5.852], [4.387, 8.602, 5.425], [2.162, 9.052, 14.327], [6.776, 9.222, 8.882], [4.192, 3.427, 9.974], [8.654, 2.934, 13.094], [8.072, 8.752, 8.018], [9.739, 8.044, 14.866], [0.317, 5.668, 10.305], [1.938, 3.24, 7.067], [7.225, 0.014, 9.719], [3.837, 2.112, 15.684], [9.217, 5.727, 10.104], [1.843, 8.073, 8.541], [3.144, 2.26, 6.588], [8.095, 7.086, 12.48], [1.388, 6.0, 6.542], [6.096, 2.008, 10.798], [4.971, 0.527, 5.835], [10.47, 4.854, 12.753], [1.742, 9.541, 5.643], [8.56, 4.46, 10.883], [8.966, 5.626, 8.537], [8.659, 7.021, 10.941], [8.922, 4.404, 12.479], [0.643, 9.047, 8.0], [0.4, 2.81, 6.763], [0.453, 1.348, 10.313], [2.182, 4.626, 6.304], [4.192, 7.614, 11.523], [10.117, 0.785, 13.91], [7.006, 9.18, 5.59], [5.868, 2.868, 6.279], [1.496, 6.551, 8.073], [10.315, 5.756, 6.244], [2.601, 7.86, 11.611], [6.2, 8.111, 9.901], [8.16, 8.385, 6.423], [6.578, 0.513, 11.116], [10.274, 2.504, 11.251], [10.125, 0.452, 6.372], [8.85, 5.644, 6.913], [2.069, 1.6, 10.315], [0.329, 9.528, 6.462], [2.067, 8.248, 10.122], [4.987, 1.571, 8.339], [2.322, 9.008, 12.71], [7.731, 0.469, 12.261], [9.874, 1.693, 7.344], [10.365, 0.156, 11.272], [5.433, 9.968, 11.579], [2.157, 7.042, 5.565], [6.633, 7.758, 12.471], [5.599, 8.344, 11.389], [2.123, 4.057, 11.301], [9.108, 7.972, 13.378], [5.635, 9.435, 7.755], [4.702, 1.822, 6.746], [6.578, 3.609, 8.641], [3.113, 8.473, 7.617], [1.096, 5.24, 11.656], [0.845, 8.179, 14.737], [1.97, 3.516, 8.652], [2.61, 3.141, 10.081], [10.328, 1.296, 8.829], [8.047, 4.34, 6.449], [5.502, 2.671, 9.439], [7.188, 3.207, 7.171], [5.518, 9.542, 6.141], [3.588, 1.559, 23.719], [10.588, 0.089, 25.112], [1.765, 7.017, 20.009], [7.084, 1.559, 23.724], [5.333, 4.046, 25.489], [5.339, 6.487, 25.54], [6.066, -0.173, 17.367], [5.34, 9.296, 25.486], [2.957, 5.756, 15.487], [1.363, 1.446, 17.285], [8.808, 8.118, 21.969], [4.857, 8.816, 16.525], [9.165, 6.769, 15.73], [10.47, 3.881, 21.426], [10.585, 4.087, 23.532], [10.582, 6.81, 23.727], [10.593, 9.338, 23.528], [7.658, 3.018, 19.417], [1.841, 9.293, 25.483], [5.483, 7.019, 19.382], [3.585, 4.087, 23.534], [3.664, 9.122, 21.344], [10.586, 1.561, 23.726], [7.056, 3.87, 21.302], [1.676, 2.855, 21.938], [3.586, 6.808, 23.73], [8.834, 4.046, 25.488], [8.815, 2.677, 21.739], [7.09, 6.806, 23.721], [3.457, 2.112, 21.271], [9.071, 6.821, 20.44], [3.729, 6.912, 20.37], [1.84, 1.235, 25.536], [3.589, 0.089, 25.111], [5.097, 0.451, 19.0], [8.832, 6.491, 25.547], [4.569, 0.423, 21.043], [7.311, 7.81, 20.024], [9.046, 0.016, 21.242], [3.592, 9.333, 23.529], [7.086, 5.34, 25.116], [8.834, 2.676, 24.014], [5.463, 8.316, 21.925], [1.848, 8.087, 21.886], [1.851, 6.39, 18.053], [8.529, 0.546, 17.732], [7.085, 0.091, 25.115], [8.836, 7.926, 24.012], [2.355, 9.1, 19.596], [1.834, 4.043, 25.488], [8.84, 9.299, 25.48], [8.665, 5.149, 21.446], [8.823, 1.225, 19.601], [1.836, 7.924, 24.012], [4.327, 7.105, 17.548], [3.528, -0.273, 17.544], [6.482, 9.091, 15.376], [5.334, 1.239, 25.542], [5.335, 2.678, 24.014], [5.339, 7.924, 24.013], [1.83, 6.485, 25.542], [7.087, 9.336, 23.531], [10.581, 5.339, 25.118], [7.224, 9.338, 21.372], [2.124, 0.229, 21.671], [1.837, 2.677, 24.012], [3.583, 5.338, 25.119], [0.512, 5.649, 20.68], [8.834, 1.239, 25.541], [7.087, 4.084, 23.533], [0.44, 9.707, 21.388], [5.317, 2.899, 21.886], [1.701, -0.269, 18.257], [3.501, 8.597, 15.118], [1.932, 6.512, 12.168], [2.214, 3.837, 17.334], [2.185, 1.762, 15.564], [0.946, 9.145, 17.244], [9.133, 6.332, 18.453], [3.141, 5.537, 17.126], [6.199, 3.558, 18.18], [7.997, 5.585, 13.12], [9.162, 9.345, 15.658], [6.232, 5.171, 19.964], [5.093, 2.532, 19.274], [7.677, -0.173, 16.194], [6.836, 7.374, 17.485], [8.126, 6.339, 17.118], [2.767, 1.477, 19.359], [0.298, 0.275, 19.441], [1.478, 2.974, 14.634], [0.196, 2.956, 19.508], [6.977, 0.365, 19.949], [7.619, 1.101, 15.124], [6.353, 2.433, 16.964], [1.988, 0.135, 14.712], [4.745, 4.628, 17.631], [9.374, 1.284, 12.505], [10.546, 8.15, 20.032], [7.44, 4.776, 17.174], [2.72, 3.872, 19.878], [4.982, 9.0, 19.479], [1.849, 2.937, 18.833]]}, "run_times": ["melt and quench of 2 cells with the learned potential PET-MAD, 64 runs (175 atoms): 3,344 to 6,126 s each on 4 vCPUs (AMD EPYC, Intel Xeon).", "r²SCAN relaxation, 128 runs (175 atoms): 108 to 1,922 s each on 16 vCPUs (AMD EPYC, Intel Xeon).", "HSE06 single point, 3 runs (175 atoms): 608 to 1,364 s each on 16 vCPUs (AMD EPYC, Intel Xeon)."]}